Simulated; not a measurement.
{"formula": "MgZn3S4", "space_group": "I-42m", "property": "point defect", "of": {"defect": "F on S's site"}, "method": {"name": "r²SCAN supercell at one k-point, searched from several starting structures in PBEsol, corrected for its size, and set against HSE06's band edges", "program": "VASP 6.6.1, with our DFT code for the band edges and the permittivity, and pydefect 0.10.1 for the correction"}, "notes": ["Charges from +1 to −1 were calculated, in a supercell of 48 atoms whose images lie 10.2 Å apart. There, at one mean-value k-point, away from Γ, VASP relaxed 13 defect structures with PBEsol, and then, with r²SCAN, the best at each charge that the defect held. A relaxation stops, often at its first step in the second functional, once it is predicted to gain under 4 meV more in the first or 8 meV in the second, and that gain is counted. One that runs out of steps may have up to 50 meV left. The size correction (after Kumagai and Oba) uses a static permittivity of 7.9 to 8.0 by axis.", "The remaining notes are on the crystal's structure and ground state.", "The gap in r²SCAN is typically 20 to 30% too narrow, by our tests."], "caution": "Some of these results are doubtful; see the notes after them.", "values": {"host_band_gap_eV": 3.62, "stable_charges": [1, -1], "further_charges_may_be_stable": true, "transition_levels": [{"charges": "+1/-1", "above_valence_band_eV": 2.74, "below_conduction_band_eV": 0.88}], "formation_energy_with_fermi_level_at_valence_band_top_eV": {"+1": -0.26, "-1": 5.21}, "formation_energy_with_fermi_level_in_mid_gap_eV": 1.54, "growth_for_these_energies": {"favours_the_defect": "most", "chemical_potentials_from_elements_at_0_K_eV": {"F": -5.06, "S": -1.96}, "in_equilibrium_with": ["the phases into which the crystal would decompose, in its place", "elemental Zn", "solid MgS from the Materials Project", "solid ZnS from the Materials Project", "solid MgF₂ from the Materials Project"]}}, "structure": {"cell": {"a": 5.459, "c": 10.907}, "sites": [["Mg", "2a", 0, 0, 0], ["Zn", "2b", 0, 0, 0.5], ["Zn", "4d", 0, 0.5, 0.25], ["S", "8i", 0.2423, 0.2423, 0.3718]], "relaxed_in": "r²SCAN", "starting_structure": "a calculated one from the Alexandria database"}, "ground_state": {"method": "r²SCAN", "program": "our DFT code", "energy_above_hull_meV_per_atom": 17, "magnetic_order": "none"}, "notes_on_the_results": {"notes": ["Aligned by the mean electrostatic potential, HSE06's valence-band top lies 0.46 eV below r²SCAN's, and its conduction-band bottom 0.15 eV above r²SCAN's, whose gap is 3.00 eV with the supercell's settings. Unless it is said below, a deep level stays put while those edges move, so its depth changes by that edge's shift.", "The level (+1/−1) takes more than one electron at once, but there the charge 0 lies 0.05 eV higher with its electron self-trapped (and its self-interaction taken out), so near that a negative U isn't shown.", "At a charge of +1, it has 1 Mg at 1.91 Å and 1 Zn at 2.12 Å, where S had 3 Zn at 2.34 Å and 1 Mg at 2.43 Å (of which 2 Zn are now 2.93 to 3.29 Å away), and lies 0.5 Å off the site. At a charge of −1, it has 1 Mg at 1.87 Å and 1 Zn at 1.98 Å, where S had 3 Zn at 2.34 Å and 1 Mg at 2.43 Å (of which 2 Zn are now 2.81 to 3.01 Å away), and lies 1.2 Å off the site, and 2 Zn atoms have moved 0.6 to 0.8 Å towards the defect's site.", "These energies put the crystal 17 meV per atom above its competing phases of other formulas, which is within the functional's error, so it is taken as level with them, which narrows the chemical potentials' range or fixes them.", "The following capture's numbers are only for information, and aren't settled, since one of its two states is never stable. At a charge of 0 the defect can capture a hole from the valence-band top, which frees 2.79 eV. The atoms then move, by 7.2 amu^½ Å in mass-weighted distance, and give 1.18 eV to phonons, so the emission peaks at 1.60 eV. Of that relaxation, 0.18 eV is the correction for the cell's size, mostly for the ions' polarisation beyond it. The motion and its forces are only those within the cell. By the forces that set off that motion, the phonons' mean energy is 25 meV, and so the Huang–Rhys factor is 47. That makes the band 0.41 eV wide at half its height in the cold, and 0.61 eV at 300 K. The two states' parabolas cross 0.54 eV up, which is the classical barrier to capture without light. Any error in HSE06's gap passes into these energies. This capture is at the level (+1/0), 2.79 eV above the valence-band top and 0.83 eV below the conduction-band bottom. That isn't among the levels above, since the state at a charge of 0 misses being stable by 0.05 eV where it comes nearest. In that state the electron traps itself. 41% of its orbital is on one Zn, with 26% in all on three S and 6% on one F nearby. The Zn's bond to F, of 2.12 Å, lengthens by 0.90 Å, and its 3 bonds to S, of 2.32 Å, lengthen by between 0.07 and 0.10 Å. The Zn moves 0.19 Å relative to those neighbours.", "With the Fermi level at the valence-band top, the formation energy is 2.52 eV at a charge of 0. By these runs that charge is never stable.", "F₂ is taken as no richer than at 1000 K and 1 bar, and all else is at 0 K. With the Fermi level less than 0.26 eV above the valence-band top its energy is below zero, so it would form until it had pushed the Fermi level back.", "Only the nearest neighbours are listed, so longer bonds may be left out. HSE06 often makes so wide a gap too narrow, by a few tenths of an eV or, in the widest, by over 2 eV, so levels may lie further from one edge or both than is given, and one just inside the true gap may be missed. The edges' error also passes into the formation energies of charged states, and of those with a shallow or localised carrier."], "on_the_method": {"known_error": "Twenty donors' levels were 0.15 eV from measured ones on average, but the seven deeper than 0.1 eV were 0.4 off and the worst 1.4; formation energies were 0.5 eV off for Schottky and Frenkel pairs, nearly all in halides, and a like calculation of neutral oxygen vacancies was 0.8 eV off."}}, "run_times": {"this_property": ["Our DFT code, r²SCAN single point (8 atoms, 75 k-points): 7 s on 4 vCPUs (AMD EPYC).", "Our DFT code, HSE06 single point (8 atoms, 75 k-points): 20 s on 16 vCPUs (AMD EPYC).", "Our DFT code, r²SCAN single point with band energies (8 atoms, 147 k-points, bands at 4 k-points): 10 s on 4 vCPUs (AMD EPYC).", "Our DFT code, r²SCAN DFPT Γ-point phonons, permittivity and Born charges with their ground state (8 atoms, 5×5×5 k-mesh, further k-points of its own for the field's response): 21 s on 16 vCPUs (AMD EPYC).", "pydefect, finite-size charge corrections, 21 runs: 2 to 4 s each on 4 vCPUs (Intel Xeon), summing to 52 s.", "Its runs, timed or not, include those on the perfect crystal, and any on an element, but not those behind its hull of competing phases."]}}